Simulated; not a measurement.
{"formula": "TaRh2Zn", "space_group": "I4/mmm", "property": "electron–phonon coupling and superconductivity", "method": {"name": "Harmonic phonons and their coupling to the electrons by linear response in r²SCAN, without spin–orbit coupling, and then the isotropic Eliashberg equations, with an assumed μ* of 0.13, the conventional value (arXiv:cond-mat/9604124), which we take at the phonons' root mean square energy", "program": "dft", "known_error": "In our tests on 39 superconductors it gave 0.3 to 5.5 times the measured transition temperature, and typically 1.3 times, on 20 its λ was typically 1.5 times the value inferred from experiment, and a few metals that hardly superconduct, or don't, got transitions of up to 12 K."}, "notes": ["The mesh of phonons stands for a supercell 12 Å wide. The electrons' smearing of 0.4 eV, with which the phonons were calculated, can hide a weak charge-density wave. For the sums over the Fermi surface, the phonons and their coupling were interpolated onto a much denser mesh.", "Spin–orbit coupling is left out, which may matter with Ta.", "A transition temperature of zero means that none was found down to 0.1 K."], "caution": "Some of these results are doubtful; see the notes after them.", "structure": {"cell": {"a": 4.097, "c": 6.914}, "sites": [["Ta", "2a", 0, 0, 0], ["Rh", "4d", 0, 0.5, 0.25], ["Zn", "2b", 0, 0, 0.5]], "relaxed_in": "r²SCAN", "starting_structure": "a calculated one from the Open Quantum Materials Database"}, "values": {"electron_phonon_coupling_lambda": 0.25, "lambda_by_the_element_that_moves": {"Ta": 0.09, "Rh": 0.12, "Zn": 0.04}, "three_lowest_branches_share_of_lambda_percent": 53, "most_strongly_coupled_share_of_the_zone_that_gives_half_of_lambda_percent": 25, "superconducting_temperature_K": 0.0, "superconducting_temperature_at_other_mu_star_K": {"0.10": 0, "0.16": 0}, "superconducting_temperature_anisotropic_K": 0.0, "sommerfeld_coefficient_with_phonon_enhancement_mJ_per_K2_per_mol_of_formula_units": 3.3, "states_of_both_spins_at_fermi_level_per_eV_per_atom": 0.28, "plasma_energy_eV": 5.0, "root_mean_square_fermi_speed_1e6_m_per_s": 0.7, "coupling_weighted_logarithmic_mean_phonon_energy_meV": 14, "coupling_weighted_root_mean_square_phonon_energy_meV": 16, "lambda_times_mean_square_phonon_energy_meV2": 68, "phonon_energy_below_which_half_of_lambda_lies_meV": 15, "highest_phonon_energy_meV": 29}, "ground_state": {"method": "r²SCAN", "program": "dft", "energy_above_hull_meV_per_atom": 0, "magnetic_order": "none"}, "notes_on_the_results": {"notes": ["With an eighth of the points on the mesh for the Fermi surface, λ comes out 1% lower. The full mesh's density of states is within 3% of the converged one. The phonons' own mesh wasn't refined. The phonons were calculated directly at none of the wavevectors that would double the primitive cell, so an instability there could be missed."]}, "run_times": {"this_property": ["r²SCAN single point (4 atoms, 144 k-points): 4 s on 4 vCPUs (Intel Xeon).", "r²SCAN relaxation (4 atoms, 9×9×9 k-mesh, 4 steps): 14 s on 4 vCPUs (Intel Xeon).", "r²SCAN relaxation (4 atoms, 3,888 k-points, 4 steps): 15 s on 16 vCPUs (Intel Xeon).", "r²SCAN DFPT electron–phonon coupling with its ground state, Boltzmann resistivity and Eliashberg equations (4 atoms, 9×9×9 k-mesh, 3×3×3 q-mesh, 20×20×20 fine k- and q-mesh): 31 min on 16 vCPUs (Intel Xeon).", "Together these used 8.3 vCPU-hours."]}}